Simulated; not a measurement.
{"formula": "Rb2Mn(SO4)2·6H2O", "space_group": "P2_1/c", "property": "lattice thermal conductivity", "of": {"temperature_K": 300}, "method": {"name": "the phonons' Boltzmann equation with three-phonon, four-phonon and isotope scattering but none by spins, and wave-like tunnelling between branches, on forces from r²SCAN+U", "program": "The DFT code, phono3py 4.13 and FourPhonon 1.3, with our own scripts for the force constants", "known_error": "In our tests near 300 K, some in PBEsol, crystals that were too anharmonic for this method or had imaginary modes came out at 0.3 to 4 times the measured value."}, "notes": ["The forces are those of the ferromagnetic state that was calculated, at 0 K. Heat that the spins carry is left out, and so is their scattering of phonons. That scattering would lower the lattice's part, above all where the spins are disordered. In our test at 300 K, MnF₂, MnO and MnTe, and NiO and Fe₂O₃ with a U, came out at 0.7 to 1.4 times their measured conductivities, but Cr₂O₃ at 3.4 times.", "Wavevectors q are in the reciprocal axes of the conventional cell.", "The remaining notes are on the crystal's structure and ground state.", "In our tests on oxides of divalent Mn or Ni, the gap in r²SCAN with a U was mostly too narrow, by up to 1.8 eV.", "r²SCAN+U can choose the wrong magnetic order, or give one to a crystal that really has none."], "caution": "Some of these results are doubtful; see the notes after them.", "values": {"conductivity_W_per_m_K": null}, "structure": {"cell": {"a": 6.265, "b": 12.537, "c": 9.226, "beta": 105.67}, "sites": [["Rb", "4e", 0.3472, 0.1507, 0.6337], ["Mn", "2a", 0, 0, 0], ["H", "4e", 0.0168, 0.6913, 0.6542], ["H", "4e", 0.0781, 0.6024, 0.7788], ["H", "4e", 0.0921, 0.1285, 0.2515], ["H", "4e", 0.3227, 0.0961, 0.2233], ["H", "4e", 0.3316, 0.6478, 0.5242], ["H", "4e", 0.349, 0.5649, 0.4015], ["S", "4e", 0.272, 0.6363, 0.0948], ["O", "4e", 0.0172, 0.1177, 0.823], ["O", "4e", 0.0594, 0.6745, 0.1192], ["O", "4e", 0.1683, 0.1157, 0.1735], ["O", "4e", 0.2298, 0.572, 0.9559], ["O", "4e", 0.3086, 0.572, 0.4966], ["O", "4e", 0.3918, 0.5689, 0.224], ["O", "4e", 0.4148, 0.7291, 0.0852]], "relaxed_in": "r²SCAN+U (U = 1.7 eV on Mn)", "starting_structure": "a measured one from the Crystallography Open Database"}, "ground_state": {"method": "r²SCAN+U", "program": "dft", "energy_above_hull_meV_per_atom": 0, "magnetic_order": "ferromagnetic", "kind_of_order_is_decided_in_this_method": false}, "notes_on_the_results": {"notes": ["The conductivity isn't settled, since the calculation gives its phonons a mean width of 19.1% of their frequencies, counting none as over 100%, which is too wide for the method, whose limit is 8%. That width may be the method's error, since the crystal has stiff bonds, with phonons up to 3513 cm⁻¹, and where such bonds swing, as in a molecular ion, this method can overstate four-phonon scattering. Without four-phonon scattering, whose calculated rates are unsure once they are so high, the mean width would be 5.4%. The fitted force constants give no imaginary phonon.", "The solution itself came to 1.03 W/(m K), as a mean over directions. That and the figures below may be far off, and count as no values. In our tests, crystals that were too anharmonic mostly came out at 0.4 to 0.9 times their measured conductivities, but CuI at 4 times. The force constants were fitted to the forces in 70 randomly displaced supercells, with Born charges found by perturbation theory with PBEsol+U, on the crystal as relaxed in that, with a U of 3.9 eV on Mn.", "By direction, the solution came to 0.87 W/(m K) along a, 1.01 along b and 1.22 along c.", "The heat capacity is 1.99 MJ/(m³ K). In displacements as large as classical thermal motion's, the cubic forces are 17% of the harmonic ones. The strongest bonds set that figure, which says little of a loosely held atom. Over all the modes, most of which carry little heat, the phonons' widths are on average 19.1% of their frequencies, and would be 5.4% without four-phonon scattering. Four-phonon collisions make 42% of the scattering of those that carry the heat.", "Half of the heat is carried by phonons below 32 cm⁻¹, and nine tenths below 172, in a spectrum that reaches 3513 and whose widest gap runs from 1678 to 3303. Half is carried by free paths of over 3.3 nm, in modes that hold 0.61% of the heat capacity. Half is carried by phonons that are faster than 1.5 km/s, and half by those that live longer than 1.8 ps. These medians follow whichever modes still carry the heat, so more scattering can raise them.", "By frequency, in steps of 50 cm⁻¹ from zero, the shares of the heat are 73, 11, 4, 5, 2 and 1%, with 4% above 300. By branch, counted from the lowest at each wavevector, the first 6 carry 31, 18, 10, 5, 8 and 0%, and the other 180 together 27%.", "These are the 8 modes with the largest shares of the heat on this mesh of 75 wavevectors, each with its number of equivalent wavevectors, its frequency, speed and lifetime, and their joint share: branch 3 at q = (0, 0, 1/5), ×2, 28 cm⁻¹, 3.2 km/s, 3.7 ps, 5.2%; branch 1 at q = (0, 1/3, 0), ×2, 13 cm⁻¹, 1.6 km/s, 11 ps, 5.1%; branch 2 at q = (0, 1/3, 0), ×2, 16 cm⁻¹, 1.8 km/s, 6.7 ps, 4.0%; branch 1 at q = (0, 1/3, 1/5), ×4, 21 cm⁻¹, 1.8 km/s, 4.1 ps, 3.9%; branch 1 at q = (0, 0, 1/5), ×2, 13 cm⁻¹, 1.6 km/s, 11 ps, 3.7%; branch 2 at q = (0, 0, 1/5), ×2, 18 cm⁻¹, 2.3 km/s, 4.5 ps, 3.3%; branch 5 at q = (0, 1/3, 0), ×2, 36 cm⁻¹, 3.3 km/s, 1.5 ps, 3.1%; branch 1 at q = (1/5, 0, 0), ×2, 18 cm⁻¹, 1.5 km/s, 5.8 ps, 2.9%. The modes nearest Γ also stand for the longer waves that the mesh misses, so their shares, and those of the lowest frequencies, depend on the mesh. The four-phonon rates are sampled at random, so the lifetime and share of a mode that is scattered mostly that way can be far off.", "It would be 17% higher without four-phonon scattering, the same with one isotope of each element, and the same by relaxation times, which treat every collision as resisting the flow. Tunnelling between modes gives 84% of it, or 0.87 W/(m K), which is left out of the shares of the heat above. Our own correction for the longest sound waves, which phono3py's mesh samples poorly, gives 3% of the conductivity. In grains of 100 nm, whose walls scatter every phonon, it is 1.02 W/(m K), or 99% as much. That includes 0.87 W/(m K) of tunnelling, which was calculated again with the walls' scattering added to the modes' widths. Of the heat in those grains, tunnelling aside, half is carried below 33 cm⁻¹ and nine tenths below 175, and the lowest three branches carry 58%. With tunnelling, the conductivity within such a grain is 0.86 W/(m K) along a, 1.00 along b and 1.21 along c. Tunnelling isn't calculated again for the mean values without four-phonon scattering and with one isotope of each element, but is held at 0.87 W/(m K).", "By the fitted force constants, the lowest optical mode at Γ is 36 cm⁻¹, moving the atoms mostly along a, with 45% of its kinetic energy on O, 27% on Rb, 13% on Mn and 13% on S; and the lowest mode of the waves that double the cell, at q = (0, 1/2, 0), is 20 cm⁻¹, moving the atoms mostly along a, with 42% of its kinetic energy on O, 34% on Rb, 12% on S and 11% on Mn. Under 40 cm⁻¹ the fit can be off by tens of cm⁻¹, and can hide a weak instability. A mode can be low because its atoms are heavy, so these shares needn't show which atom is held most loosely.", "At 300 K its phonons are strongly damped. Heat then also shifts their frequencies, which is left out, and can change the value by a third or more. The widths and the four-phonon share may be too high, and the conductivity too low, since the crystal has stiff bonds, with phonons up to 3513 cm⁻¹, and where such bonds swing, as in a molecular ion, this method can overstate four-phonon scattering. Hydrogen's zero-point motion is large, and its effect on the force constants is left out. In our test, r²SCAN gave LiH 1.5 times its measured conductivity, and NaH 3 times a pressed pellet's.", "A separate calculation of its harmonic spectrum, by frozen waves, found no imaginary mode at its own wavevectors.", "The remaining notes are on the crystal's structure and ground state.", "The magnetic order is undecided, since the lowest states are too close to rank with confidence.", "The gap depends on the order: in r²SCAN+U and on the same k-points, another state, with opposed spins and no net moment, has a gap that is 0.07 eV wider."]}, "run_times": {"this_property": ["Drawing of randomly displaced supercells: 10 s on 4 vCPUs (AMD EPYC).", "r²SCAN+U single point, 74 runs (spin-polarised): from 13 s (186 atoms, 1 k-point) to 2.6 min (310 atoms, 4 k-points) on 16 vCPUs, summing to 51 min.", "PBEsol+U single point, 2 runs (62 atoms, spin-polarised): 8 s (12 k-points) and 21 s (63 k-points) on 16 vCPUs (AMD EPYC).", "PBEsol+U relaxation (62 atoms, 12 k-points, spin-polarised, 6 steps): 26 s on 16 vCPUs (AMD EPYC).", "PBEsol+U single point with band energies, 2 runs (62 atoms, 63 k-points, spin-polarised): 39 s (bands at 20 k-points) and 73 s (bands at 70 k-points) on 16 vCPUs (AMD EPYC).", "PBEsol+U DFPT permittivity and Born charges with their ground state (62 atoms, 12 k-points, further k-points of its own for the field's response, spin-polarised): 2.2 min on 16 vCPUs (Intel Xeon).", "phono3py and FourPhonon, phonon Boltzmann transport with three-phonon scattering and randomly sampled four-phonon processes, after a fit of force constants to given forces (62 atoms, 75 three-phonon q-points): 25 min on 32 vCPUs (AMD EPYC).", "Together these used 28 vCPU-hours."]}}